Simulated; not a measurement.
{"formula": "WO3", "space_group": "P2_1/c", "property": "core-level shift in X-ray photoemission", "of": {"line": "O 1s", "reference": "IrO₂, in space group 136"}, "method": {"name": "r²SCAN without spin–orbit coupling, with a core electron taken out of one atom in a supercell of 64 atoms, and the valence electrons relaxed (ΔSCF). Our own script subtracts the reference crystal's result", "program": "VASP 6.6.1, with our DFT code and pydefect 0.10.1 for a charged supercell's images", "known_error": "In our tests on 16 lines of oxides with a gap, 11 shifts were 0.4 to 1.5 eV above the measured ones, by 1.1 on average, and the others, which were Ti's and those of the narrow-gap Bi₂O₂Se, were up to 0.8 below them."}, "notes": ["The hole leaves the supercell charged. The screening part includes a correction of +0.41 eV for its periodic images, with the electrons' permittivity of 4.6 to 6.0 that our DFT code gives in r²SCAN.", "Counted from the valence band's top, as the known error's measurements of such crystals are too, a shift tells as much of that top as of the atom's charge. Counted from the Fermi level, as most spectra are, the line would lie higher by up to that top's real distance from the conduction band. The top is r²SCAN's, whose error differs between kinds of state, so a small shift between two crystals with unlike tops may be the functional's.", "The sites of O are numbered as the structure lists them, and a value without a site is the mean over its atoms.", "A positive shift is a higher binding energy than the reference's. The initial-state part is from the level's depth in the ground state, and the screening part is positive where the hole is screened less well than in the reference. Satellites, vibrations and surfaces are left out.", "The level's depth is from the crystal's own cell, and the screening part from two runs of the supercell with the same settings, with the hole and without. There the hole's atom is a species of its own, and the others may have softer PAW files.", "The reference was calculated at its measured structure.", "The remaining notes are on the crystal's structure and ground state.", "The gap in r²SCAN is typically 20 to 30% too narrow, by our tests."], "structure": {"cell": {"a": 5.285, "b": 5.193, "c": 7.741, "beta": 91.37}, "sites": [["W", "4e", 0.2458, 0.2351, 0.2139], ["O", "4e", 0.0394, 0.5371, 0.2827], ["O", "4e", 0.2482, 0.1848, 0.4941], ["O", "4e", 0.4688, 0.5314, 0.7173]], "relaxed_in": "r²SCAN", "starting_structure": "a calculated one from the Materials Project"}, "values": {"binding_energy_from_the_valence_band_top_eV": 528.17, "binding_energy_shift_eV": -1.83, "initial_state_part_eV": -2.97, "screening_part_eV": 1.15, "binding_energy_from_the_valence_band_top_by_site_eV": {"O1": 528.12, "O2": 528.27, "O3": 528.13}, "binding_energy_shift_by_site_eV": {"O1": -1.88, "O2": -1.73, "O3": -1.87}, "initial_state_part_by_site_eV": {"O1": -3.05, "O2": -2.85, "O3": -3.02}, "screening_part_by_site_eV": {"O1": 1.17, "O2": 1.12, "O3": 1.15}, "counted_from": "the valence band's top", "reference_counted_from": "the Fermi level"}, "ground_state": {"method": "r²SCAN", "program": "our DFT code", "energy_above_hull_meV_per_atom": 0, "magnetic_order": "none"}, "run_times": {"this_property": ["Our DFT code, r²SCAN DFPT permittivity and Born charges with their ground state (16 atoms, 90 k-points, 240-point k-mesh for the field's response in a reduced basis): 3.4 min on 16 vCPUs (Intel Xeon).", "pydefect, image-charge correction: 2 s on 4 vCPUs (AMD EPYC).", "Its runs, timed or not, include those on its reference."]}}